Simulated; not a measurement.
{"material": "amorphous Al₀.₈La₀.₂O₀.₉₁N₀.₃₉ on InP", "family": "amorphous insulators on silicon, germanium and other cubic channels", "design": {"channel": "InP", "host": "Al", "guest": "La", "share": 0.2, "nitrogen": 0.3}, "what": "one periodic stack of amorphous Al₀.₈La₀.₂O₀.₉₁N₀.₃₉ and InP(001), with two interfaces", "formula": "Al59In48La15N32O75P40", "method": "A stack is periodic, with two abrupt interfaces on InP(001), and has no native oxide, interlayer, hydrogen or fixed charge. Both of the channel's faces end in In. The insulator has just enough extra anions to take the electrons of the faces' cut bonds. The insulator was melted and quenched between the faces by the learned potential PET-MAD, with every mass set to 25 u, under restraints that keep the channel whole, its back bonds free of anions, the anions apart and the film unpolarised. Then r²SCAN relaxed it for up to about eight steps at one k-point, with the channel's inner planes held, and lined up the two sides by the potentials at their atoms. The insulator's edges are medians over 6 cells of the glass alone, which PET-MAD quenched and r²SCAN relaxed. They are from PBE0 with 1/ε∞ of exact exchange, in one snapshot of PET-MAD's zero-point and 300 K vibrations. The channel's edges are HSE06's at r²SCAN's lattice, with the valence edge raised as spin–orbit coupling raises r²SCAN's. The code is our DFT code, but for the channel's lattice and spin–orbit shift and the glass's ε∞, which are VASP's.", "check_against_measurements": {"summary": "This method failed its check, against internal photoemission from one group on 12 channels and photoemission from seven groups on silicon. Between channels, a change in the insulator's conduction edge over the channel's valence edge was 0.68 eV off (root mean square), where 0.5 was allowed and predicting no change gives 0.70. A change of insulator was 0.69 eV off for electrons, against 0.64, and 0.87 for holes, against 0.92. Without silica, both were about twice as far off as predicting no change. Against internal photoemission, the conduction edges of insulators other than silica lay 0.5 eV too low on silicon, on average, and 0.5 eV too high on germanium. Barriers for holes were 0.7 eV too high on average, and Al₂O₃'s and HfO₂'s on silicon 0.9 to 2.3 eV too high. Nine of the alloy channels weren't compared, SiGe among them. The channel's gap, which the barrier for electrons subtracts, is unchecked, as are the density, the permittivity and the bonds.", "properties": {}}, "caveats": ["The potential feels no long-range field, and it sets where the ions near the interface end up, and so the interface's dipole. Melting eight pairs again in r²SCAN moved their mean barriers by up to 0.7 eV, and the standard errors leave that out.", "A stack has a gap if r²SCAN gives it over 0.3 eV at its one k-point. The others are averaged in, and the mean is unsound if they are the majority.", "By our own rule, a cell is partly crystallised if its cations' strongest Bragg peak is over half a perfect crystal's. Glassy ones have 0.15 to 0.4 of it, and some lie between.", "The hybrid's gaps of these glasses can miss those of real films by about 2 eV either way. Silica's is 9.9 eV against a measured 8.9 (Afanas'ev and Stesmans, 2000)."], "against_photoemission": "This very pair wasn't compared. In the check's Al₂O₃ on InP, the insulator's conduction edge over the channel's valence edge is within 0.1 eV of one group's measured value, and the barrier for holes is 1.08 eV above what follows from that group's gap of the insulator. Nitrogen moves the valence edge, and this design may miss by another amount.", "this_stack": {"electron_barrier_ev": 2.918, "hole_barrier_ev": 0.737, "r2scan_gap_at_one_k_point_ev": 0.895}, "mean_of_all_stacks": {"electron_barrier_ev": 2.429, "hole_barrier_ev": 1.226, "percent_with_a_gap": 90.0}, "partly_crystallised": false, "strongest_bragg_peak_of_the_cations": 0.243, "mean_atom_of_the_channel_faces": {"bonds_to_insulator_anions": 2.0, "bonds_to_insulator_cations": 0.312, "bonds_along_the_face": 0.0, "share_with_under_four_bonds": 0.25}, "largest_force_left_ev_angstrom": 0.193, "quench_ps": 13.8, "structure_from_learned_potential": {"lattice_angstrom": [[11.81, 0.0, 0.0], [0.0, 11.81, 0.0], [0.0, 0.0, 33.462]], "sites_fractional": [["In", 0.0025, 0.9626, 0.461], ["In", 0.2142, 0.2342, 0.4493], ["In", 0.9705, 0.479, 0.4427], ["In", 0.2371, 0.7798, 0.436], ["In", 0.5367, 0.0229, 0.4408], ["In", 0.7509, 0.2441, 0.4295], ["In", 0.5307, 0.5762, 0.4349], ["In", 0.7704, 0.7556, 0.4556], ["P", 0.1166, 0.3675, 0.3989], ["P", 0.3696, 0.1257, 0.405], ["P", 0.1075, 0.8938, 0.3927], ["P", 0.3613, 0.6374, 0.3962], ["P", 0.6185, 0.3951, 0.4008], ["P", 0.8857, 0.1088, 0.3982], ["P", 0.637, 0.8714, 0.3998], ["P", 0.8709, 0.6287, 0.3982], ["In", 0.996, 0.2425, 0.3532], ["In", 0.2537, 0.0062, 0.3532], ["In", 0.9974, 0.7485, 0.3522], ["In", 0.2436, 0.4936, 0.3537], ["In", 0.4942, 0.252, 0.3558], ["In", 0.7519, 0.9992, 0.3533], ["In", 0.5054, 0.7592, 0.3528], ["In", 0.7523, 0.5043, 0.3522], ["P", 0.125, 0.125, 0.3088], ["P", 0.375, 0.375, 0.3088], ["P", 0.125, 0.625, 0.3088], ["P", 0.375, 0.875, 0.3088], ["P", 0.625, 0.125, 0.3088], ["P", 0.875, 0.375, 0.3088], ["P", 0.625, 0.625, 0.3088], ["P", 0.875, 0.875, 0.3088], ["In", 0.0, 0.0, 0.2647], ["In", 0.25, 0.25, 0.2647], ["In", 0.0, 0.5, 0.2647], ["In", 0.25, 0.75, 0.2647], ["In", 0.5, 0.0, 0.2647], ["In", 0.75, 0.25, 0.2647], ["In", 0.5, 0.5, 0.2647], ["In", 0.75, 0.75, 0.2647], ["P", 0.125, 0.375, 0.2206], ["P", 0.375, 0.125, 0.2206], ["P", 0.125, 0.875, 0.2206], ["P", 0.375, 0.625, 0.2206], ["P", 0.625, 0.375, 0.2206], ["P", 0.875, 0.125, 0.2206], ["P", 0.625, 0.875, 0.2206], ["P", 0.875, 0.625, 0.2206], ["In", 0.0, 0.25, 0.1765], ["In", 0.25, 0.0, 0.1765], ["In", 0.0, 0.75, 0.1765], ["In", 0.25, 0.5, 0.1765], ["In", 0.5, 0.25, 0.1765], ["In", 0.75, 0.0, 0.1765], ["In", 0.5, 0.75, 0.1765], ["In", 0.75, 0.5, 0.1765], ["P", 0.125, 0.125, 0.1323], ["P", 0.375, 0.375, 0.1323], ["P", 0.125, 0.625, 0.1323], ["P", 0.375, 0.875, 0.1323], ["P", 0.625, 0.125, 0.1323], ["P", 0.875, 0.375, 0.1323], ["P", 0.625, 0.625, 0.1323], ["P", 0.875, 0.875, 0.1323], ["In", 0.9959, 0.003, 0.0888], ["In", 0.2558, 0.2501, 0.0875], ["In", 0.0039, 0.495, 0.0867], ["In", 0.2596, 0.7436, 0.0904], ["In", 0.5157, 0.9857, 0.0877], ["In", 0.7592, 0.2458, 0.0867], ["In", 0.5029, 0.4968, 0.0885], ["In", 0.7505, 0.7556, 0.0868], ["P", 0.1354, 0.377, 0.0412], ["P", 0.4013, 0.1282, 0.0492], ["P", 0.135, 0.8775, 0.0499], ["P", 0.3897, 0.633, 0.0463], ["P", 0.6437, 0.3882, 0.0451], ["P", 0.8893, 0.1272, 0.0406], ["P", 0.6497, 0.8887, 0.0376], ["P", 0.8756, 0.6239, 0.0447], ["In", 0.0485, 0.222, 0.9957], ["In", 0.2523, 0.0155, 0.012], ["In", 0.0194, 0.7416, 0.0096], ["In", 0.2608, 0.5139, 0.0009], ["In", 0.5489, 0.2392, 0.0045], ["In", 0.7712, 0.0436, 0.9806], ["In", 0.5562, 0.7155, 0.0036], ["In", 0.7287, 0.5408, 0.9935], ["N", 0.9303, 0.3533, 0.6274], ["O", 0.3076, 0.1432, 0.8935], ["N", 0.3198, 0.4357, 0.773], ["La", 0.0927, 0.1732, 0.7244], ["Al", 0.261, 0.8689, 0.5152], ["Al", 0.321, 0.1497, 0.946], ["Al", 0.4724, 0.0191, 0.5381], ["N", 0.6101, 0.6738, 0.4793], ["N", 0.0429, 0.6024, 0.8994], ["N", 0.132, 0.8457, 0.4851], ["O", 0.163, 0.411, 0.5738], ["O", 0.1985, 0.9724, 0.6033], ["Al", 0.3287, 0.0473, 0.6096], ["O", 0.8449, 0.6948, 0.9402], ["Al", 0.7747, 0.0745, 0.6953], ["Al", 0.1439, 0.9398, 0.7614], ["Al", 0.4809, 0.4067, 0.6568], ["N", 0.5873, 0.1894, 0.8692], ["O", 0.6747, 0.5938, 0.7858], ["O", 0.9343, 0.2073, 0.9481], ["Al", 0.4951, 0.8933, 0.766], ["Al", 0.9063, 0.8278, 0.9252], ["O", 0.8001, 0.9521, 0.5773], ["Al", 0.3526, 0.4747, 0.8235], ["O", 0.7913, 0.9856, 0.74], ["Al", 0.404, 0.309, 0.7539], ["Al", 0.885, 0.6182, 0.7043], ["O", 0.8708, 0.8485, 0.6413], ["Al", 0.1306, 0.8437, 0.5949], ["N", 0.022, 0.2166, 0.7896], ["Al", 0.2733, 0.2392, 0.6392], ["O", 0.122, 0.237, 0.6525], ["O", 0.5757, 0.0103, 0.9288], ["Al", 0.2733, 0.2815, 0.8754], ["Al", 0.8815, 0.2631, 0.7789], ["O", 0.3231, 0.5886, 0.6007], ["O", 0.3268, 0.1812, 0.7456], ["O", 0.6717, 0.3872, 0.7509], ["O", 0.4133, 0.3871, 0.5622], ["Al", 0.6314, 0.6906, 0.5745], ["La", 0.5741, 0.5704, 0.7246], ["Al", 0.7435, 0.0285, 0.5027], ["O", 0.641, 0.3338, 0.5359], ["Al", 0.9987, 0.4069, 0.5772], ["O", 0.3012, 0.6022, 0.6911], ["O", 0.8873, 0.6183, 0.4855], ["O", 0.3167, 0.0, 0.5261], ["O", 0.0084, 0.8291, 0.564], ["N", 0.8363, 0.8951, 0.4941], ["N", 0.7464, 0.1869, 0.7913], ["Al", 0.7183, 0.4554, 0.7937], ["O", 0.2327, 0.7776, 0.5594], ["O", 0.0429, 0.8139, 0.9485], ["Al", 0.5038, 0.7793, 0.5021], ["Al", 0.6358, 0.2391, 0.756], ["O", 0.9229, 0.8115, 0.8716], ["N", 0.0258, 0.0532, 0.8684], ["N", 0.79, 0.7013, 0.5646], ["N", 0.6234, 0.6867, 0.8659], ["Al", 0.0992, 0.1352, 0.8263], ["O", 0.8398, 0.4447, 0.9522], ["O", 0.0143, 0.562, 0.7262], ["La", 0.2031, 0.9343, 0.8977], ["O", 0.0249, 0.9905, 0.7334], ["Al", 0.8741, 0.6028, 0.5968], ["Al", 0.7457, 0.8928, 0.6235], ["O", 0.9227, 0.6243, 0.6503], ["Al", 0.3394, 0.666, 0.555], ["Al", 0.9778, 0.2039, 0.6371], ["O", 0.2167, 0.2326, 0.8311], ["O", 0.1098, 0.7849, 0.6437], ["Al", 0.5777, 0.161, 0.923], ["N", 0.784, 0.0098, 0.841], ["La", 0.4255, 0.6539, 0.9074], ["O", 0.4009, 0.7728, 0.6409], ["N", 0.6683, 0.1861, 0.7052], ["N", 0.6066, 0.3539, 0.6233], ["N", 0.6903, 0.2028, 0.9615], ["O", 0.531, 0.9285, 0.4976], ["O", 0.8541, 0.1244, 0.5215], ["O", 0.1272, 0.6223, 0.9829], ["O", 0.2067, 0.3739, 0.9076], ["O", 0.7056, 0.0013, 0.6557], ["Al", 0.5595, 0.4085, 0.5737], ["O", 0.6457, 0.07, 0.5422], ["O", 0.8517, 0.3968, 0.8059], ["Al", 0.8945, 0.5663, 0.9198], ["Al", 0.3003, 0.4416, 0.5933], ["Al", 0.3852, 0.6253, 0.6468], ["O", 0.8169, 0.5099, 0.8783], ["N", 0.3809, 0.5173, 0.9571], ["Al", 0.8825, 0.3809, 0.858], ["Al", 0.0406, 0.6967, 0.7553], ["N", 0.2491, 0.2927, 0.5058], ["La", 0.2853, 0.7441, 0.8096], ["Al", 0.8408, 0.0971, 0.5748], ["O", 0.9775, 0.1127, 0.5955], ["Al", 0.4581, 0.399, 0.9395], ["O", 0.6036, 0.5466, 0.5643], ["Al", 0.4571, 0.9216, 0.9329], ["Al", 0.9142, 0.8998, 0.7451], ["N", 0.1708, 0.7844, 0.7534], ["Al", 0.7678, 0.342, 0.6019], ["O", 0.375, 0.9124, 0.797], ["Al", 0.3572, 0.2551, 0.5425], ["O", 0.9025, 0.1462, 0.6786], ["Al", 0.4834, 0.8385, 0.6025], ["N", 0.5733, 0.4447, 0.9084], ["Al", 0.7323, 0.0284, 0.788], ["O", 0.8162, 0.466, 0.5768], ["Al", 0.9712, 0.7722, 0.6631], ["La", 0.7427, 0.5151, 0.5131], ["O", 0.3991, 0.358, 0.8557], ["La", 0.6622, 0.8894, 0.8769], ["O", 0.5069, 0.7904, 0.9501], ["La", 0.2648, 0.8251, 0.6908], ["Al", 0.8091, 0.2933, 0.9383], ["O", 0.4077, 0.8948, 0.884], ["O", 0.0828, 0.4872, 0.4906], ["O", 0.269, 0.5646, 0.5251], ["Al", 0.1293, 0.4768, 0.8818], ["Al", 0.311, 0.4644, 0.7166], ["O", 0.0523, 0.1414, 0.4791], ["Al", 0.5502, 0.3402, 0.8654], ["O", 0.9903, 0.3016, 0.5408], ["N", 0.4825, 0.7425, 0.5564], ["O", 0.6372, 0.4299, 0.8361], ["O", 0.2283, 0.997, 0.7201], ["Al", 0.862, 0.8383, 0.5501], ["Al", 0.9203, 0.1118, 0.9042], ["Al", 0.5696, 0.6645, 0.8146], ["N", 0.8305, 0.2483, 0.883], ["La", 0.3897, 0.0963, 0.819], ["O", 0.3572, 0.7794, 0.4874], ["Al", 0.195, 0.433, 0.5185], ["Al", 0.1272, 0.6884, 0.9355], ["La", 0.1344, 0.1218, 0.5512], ["O", 0.4359, 0.5986, 0.8283], ["O", 0.1781, 0.0222, 0.8035], ["O", 0.761, 0.1951, 0.601], ["Al", 0.9295, 0.9458, 0.8422], ["N", 0.9327, 0.7628, 0.7187], ["O", 0.7571, 0.5514, 0.7032], ["N", 0.6623, 0.1335, 0.4686], ["O", 0.6286, 0.8005, 0.6133], ["N", 0.457, 0.3959, 0.7112], ["O", 0.2238, 0.5264, 0.8439], ["O", 0.9241, 0.3269, 0.7326], ["O", 0.0266, 0.4029, 0.8549], ["O", 0.4662, 0.1706, 0.5236], ["O", 0.5074, 0.2397, 0.7828], ["La", 0.0624, 0.6682, 0.5194], ["N", 0.8436, 0.9732, 0.9286], ["Al", 0.9402, 0.2334, 0.4986], ["O", 0.4502, 0.9519, 0.7202], ["O", 0.5169, 0.7444, 0.7716], ["O", 0.5121, 0.5573, 0.6552], ["Al", 0.358, 0.0697, 0.7115], ["La", 0.0949, 0.4251, 0.7865], ["O", 0.008, 0.5609, 0.5785], ["Al", 0.6112, 0.198, 0.5171], ["N", 0.2901, 0.1875, 0.586], ["O", 0.5953, 0.9722, 0.793], ["O", 0.9513, 0.881, 0.7954], ["N", 0.3239, 0.3876, 0.643], ["Al", 0.7323, 0.1674, 0.8483], ["La", 0.0922, 0.4628, 0.6631], ["O", 0.256, 0.7463, 0.9227], ["N", 0.359, 0.1182, 0.6597], ["La", 0.7843, 0.3481, 0.6902], ["La", 0.5736, 0.1367, 0.6378], ["Al", 0.6647, 0.5356, 0.8768], ["O", 0.0292, 0.6391, 0.8047], ["N", 0.1855, 0.1363, 0.9731], ["O", 0.3514, 0.9981, 0.9574], ["O", 0.1467, 0.7966, 0.853], ["N", 0.4509, 0.243, 0.9492], ["O", 0.1754, 0.3926, 0.7154], ["Al", 0.0269, 0.7063, 0.8525], ["O", 0.867, 0.3383, 0.4694], ["N", 0.464, 0.9873, 0.5929]]}, "structure_after_r2scan": {"lattice_angstrom": [[11.81, 0.0, 0.0], [0.0, 11.81, 0.0], [0.0, 0.0, 33.462]], "sites_fractional": [["In", 0.9974, 0.946, 0.4599], ["In", 0.2064, 0.2215, 0.4478], ["In", 0.9609, 0.4695, 0.4418], ["In", 0.2293, 0.7665, 0.4333], ["In", 0.527, 0.0112, 0.441], ["In", 0.7416, 0.235, 0.4287], ["In", 0.5207, 0.5621, 0.4362], ["In", 0.7619, 0.7421, 0.4537], ["P", 0.1114, 0.3609, 0.3981], ["P", 0.3669, 0.121, 0.4044], ["P", 0.1071, 0.8926, 0.3913], ["P", 0.3568, 0.6272, 0.3951], ["P", 0.6158, 0.3897, 0.3994], ["P", 0.8796, 0.1023, 0.3978], ["P", 0.6306, 0.8642, 0.3992], ["P", 0.8706, 0.6263, 0.397], ["In", 0.9913, 0.2373, 0.3533], ["In", 0.2529, 0.0046, 0.3528], ["In", 0.9962, 0.7469, 0.3519], ["In", 0.2376, 0.4862, 0.3535], ["In", 0.4912, 0.2484, 0.3559], ["In", 0.7461, 0.9936, 0.3533], ["In", 0.499, 0.7528, 0.3531], ["In", 0.7504, 0.5021, 0.3523], ["P", 0.125, 0.125, 0.3088], ["P", 0.375, 0.375, 0.3088], ["P", 0.125, 0.625, 0.3088], ["P", 0.375, 0.875, 0.3088], ["P", 0.625, 0.125, 0.3088], ["P", 0.875, 0.375, 0.3088], ["P", 0.625, 0.625, 0.3088], ["P", 0.875, 0.875, 0.3088], ["In", 0.0, 0.0, 0.2647], ["In", 0.25, 0.25, 0.2647], ["In", 0.0, 0.5, 0.2647], ["In", 0.25, 0.75, 0.2647], ["In", 0.5, 0.0, 0.2647], ["In", 0.75, 0.25, 0.2647], ["In", 0.5, 0.5, 0.2647], ["In", 0.75, 0.75, 0.2647], ["P", 0.125, 0.375, 0.2206], ["P", 0.375, 0.125, 0.2206], ["P", 0.125, 0.875, 0.2206], ["P", 0.375, 0.625, 0.2206], ["P", 0.625, 0.375, 0.2206], ["P", 0.875, 0.125, 0.2206], ["P", 0.625, 0.875, 0.2206], ["P", 0.875, 0.625, 0.2206], ["In", 0.0, 0.25, 0.1765], ["In", 0.25, 0.0, 0.1765], ["In", 0.0, 0.75, 0.1765], ["In", 0.25, 0.5, 0.1765], ["In", 0.5, 0.25, 0.1765], ["In", 0.75, 0.0, 0.1765], ["In", 0.5, 0.75, 0.1765], ["In", 0.75, 0.5, 0.1765], ["P", 0.125, 0.125, 0.1323], ["P", 0.375, 0.375, 0.1323], ["P", 0.125, 0.625, 0.1323], ["P", 0.375, 0.875, 0.1323], ["P", 0.625, 0.125, 0.1323], ["P", 0.875, 0.375, 0.1323], ["P", 0.625, 0.625, 0.1323], ["P", 0.875, 0.875, 0.1323], ["In", 0.9941, 0.0037, 0.0888], ["In", 0.2534, 0.2501, 0.0869], ["In", 0.007, 0.4918, 0.0875], ["In", 0.2546, 0.7473, 0.0915], ["In", 0.5116, 0.9895, 0.089], ["In", 0.758, 0.2456, 0.0864], ["In", 0.4999, 0.5013, 0.0885], ["In", 0.7459, 0.7557, 0.0873], ["P", 0.1246, 0.3669, 0.0398], ["P", 0.3962, 0.1245, 0.0482], ["P", 0.1297, 0.8746, 0.0489], ["P", 0.3699, 0.624, 0.046], ["P", 0.6303, 0.382, 0.0418], ["P", 0.8798, 0.1204, 0.0398], ["P", 0.6424, 0.8868, 0.0371], ["P", 0.878, 0.6268, 0.0449], ["In", 0.0373, 0.2084, 0.9933], ["In", 0.2464, 0.0115, 0.0106], ["In", 0.0265, 0.7348, 0.0068], ["In", 0.25, 0.4953, 0.9974], ["In", 0.5412, 0.2221, 0.0012], ["In", 0.7662, 0.0283, 0.9793], ["In", 0.498, 0.7533, 0.0084], ["In", 0.773, 0.4929, 0.0002], ["N", 0.9169, 0.3338, 0.6237], ["O", 0.2923, 0.1277, 0.8907], ["N", 0.3059, 0.412, 0.7696], ["La", 0.0705, 0.1463, 0.7202], ["Al", 0.2429, 0.8467, 0.513], ["Al", 0.3082, 0.1349, 0.9427], ["Al", 0.4344, 0.9978, 0.5362], ["N", 0.6007, 0.6668, 0.4779], ["N", 0.0276, 0.5825, 0.896], ["N", 0.1174, 0.8204, 0.482], ["O", 0.154, 0.3969, 0.5711], ["O", 0.1815, 0.9546, 0.6009], ["Al", 0.3115, 0.0277, 0.6093], ["O", 0.8326, 0.6682, 0.9399], ["Al", 0.7595, 0.0514, 0.6934], ["Al", 0.1353, 0.9186, 0.7618], ["Al", 0.4675, 0.3877, 0.6551], ["N", 0.5727, 0.1705, 0.8664], ["O", 0.6633, 0.5734, 0.7841], ["O", 0.9203, 0.1791, 0.9465], ["Al", 0.4803, 0.8728, 0.7618], ["Al", 0.8945, 0.8033, 0.9246], ["O", 0.7879, 0.9286, 0.5767], ["Al", 0.3382, 0.4547, 0.8197], ["O", 0.7779, 0.9616, 0.7376], ["Al", 0.3946, 0.2872, 0.7521], ["Al", 0.8738, 0.5961, 0.703], ["O", 0.8528, 0.8282, 0.6429], ["Al", 0.1158, 0.8247, 0.5936], ["N", 0.0083, 0.1919, 0.7863], ["Al", 0.2561, 0.2186, 0.6378], ["O", 0.1034, 0.2126, 0.6481], ["O", 0.5595, 0.9905, 0.9248], ["Al", 0.259, 0.266, 0.8724], ["Al", 0.8684, 0.2412, 0.7764], ["O", 0.3106, 0.569, 0.5993], ["O", 0.3252, 0.1541, 0.7452], ["O", 0.662, 0.3655, 0.749], ["O", 0.4014, 0.3672, 0.5621], ["Al", 0.6155, 0.6739, 0.5733], ["La", 0.5626, 0.5493, 0.7227], ["Al", 0.7492, 0.0198, 0.4972], ["O", 0.6256, 0.3193, 0.5332], ["Al", 0.9946, 0.3862, 0.5755], ["O", 0.2856, 0.5787, 0.6892], ["O", 0.8777, 0.5962, 0.4839], ["O", 0.2891, 0.983, 0.5218], ["O", 0.9948, 0.8082, 0.5624], ["N", 0.8293, 0.8791, 0.4914], ["N", 0.7357, 0.1639, 0.7891], ["Al", 0.7078, 0.4348, 0.7916], ["O", 0.2192, 0.7592, 0.5577], ["O", 0.0346, 0.7939, 0.9449], ["Al", 0.4921, 0.769, 0.5011], ["Al", 0.6241, 0.2181, 0.7548], ["O", 0.9002, 0.7883, 0.871], ["N", 0.0086, 0.0299, 0.8656], ["N", 0.7739, 0.6821, 0.5623], ["N", 0.6097, 0.6633, 0.8645], ["Al", 0.0851, 0.1147, 0.8241], ["O", 0.8427, 0.4162, 0.95], ["O", 0.004, 0.539, 0.724], ["La", 0.1813, 0.9196, 0.8939], ["O", 0.0117, 0.9645, 0.7355], ["Al", 0.8564, 0.5824, 0.5958], ["Al", 0.7314, 0.8733, 0.6225], ["O", 0.9095, 0.6041, 0.6484], ["Al", 0.3286, 0.6485, 0.5546], ["Al", 0.9562, 0.1809, 0.6331], ["O", 0.1971, 0.2179, 0.829], ["O", 0.0953, 0.7654, 0.642], ["Al", 0.5645, 0.1405, 0.9198], ["N", 0.764, 0.9856, 0.8389], ["La", 0.4172, 0.6268, 0.9058], ["O", 0.3833, 0.754, 0.6391], ["N", 0.6545, 0.1642, 0.7038], ["N", 0.5924, 0.3348, 0.6219], ["N", 0.6784, 0.1824, 0.9589], ["O", 0.5159, 0.9206, 0.4986], ["O", 0.8661, 0.1035, 0.5155], ["O", 0.1179, 0.6058, 0.9793], ["O", 0.1979, 0.3616, 0.9056], ["O", 0.6869, 0.9823, 0.6536], ["Al", 0.5475, 0.3923, 0.5724], ["O", 0.675, 0.0704, 0.5414], ["O", 0.8398, 0.3738, 0.8038], ["Al", 0.8844, 0.5435, 0.9166], ["Al", 0.289, 0.4218, 0.5928], ["Al", 0.3703, 0.6065, 0.6455], ["O", 0.8032, 0.4843, 0.8771], ["N", 0.383, 0.4982, 0.9593], ["Al", 0.8697, 0.3561, 0.8557], ["Al", 0.0283, 0.6731, 0.7548], ["N", 0.2492, 0.2801, 0.5035], ["La", 0.2754, 0.7306, 0.8121], ["Al", 0.8124, 0.0789, 0.5702], ["O", 0.955, 0.0929, 0.5908], ["Al", 0.451, 0.3785, 0.9388], ["O", 0.5811, 0.5325, 0.5621], ["Al", 0.4372, 0.9072, 0.9271], ["Al", 0.8995, 0.874, 0.7446], ["N", 0.1591, 0.7617, 0.755], ["Al", 0.7556, 0.3246, 0.6016], ["O", 0.3606, 0.8942, 0.7922], ["Al", 0.3484, 0.2359, 0.5417], ["O", 0.8887, 0.121, 0.6763], ["Al", 0.4683, 0.8214, 0.6018], ["N", 0.5598, 0.4237, 0.9057], ["Al", 0.7167, 0.0065, 0.7851], ["O", 0.7863, 0.4534, 0.5781], ["Al", 0.957, 0.7518, 0.6619], ["La", 0.7294, 0.5026, 0.5131], ["O", 0.3849, 0.3391, 0.8523], ["La", 0.6626, 0.86, 0.8791], ["O", 0.487, 0.7781, 0.9483], ["La", 0.2495, 0.7999, 0.6915], ["Al", 0.7987, 0.2666, 0.9349], ["O", 0.3824, 0.8816, 0.8793], ["O", 0.0795, 0.4699, 0.4874], ["O", 0.262, 0.5514, 0.5223], ["Al", 0.115, 0.4576, 0.8781], ["Al", 0.2979, 0.4378, 0.7133], ["O", 0.055, 0.1302, 0.4743], ["Al", 0.535, 0.3203, 0.8618], ["O", 0.9854, 0.2877, 0.5373], ["N", 0.468, 0.729, 0.5547], ["O", 0.6256, 0.4091, 0.8337], ["O", 0.2126, 0.9756, 0.7194], ["Al", 0.8485, 0.819, 0.5486], ["Al", 0.906, 0.0877, 0.9017], ["Al", 0.5574, 0.6436, 0.8126], ["N", 0.8179, 0.2227, 0.8806], ["La", 0.3827, 0.0764, 0.817], ["O", 0.3477, 0.771, 0.4841], ["Al", 0.1914, 0.4184, 0.5161], ["Al", 0.1164, 0.6666, 0.9308], ["La", 0.1167, 0.1062, 0.5505], ["O", 0.423, 0.5775, 0.8256], ["O", 0.1673, 0.9987, 0.805], ["O", 0.7507, 0.1783, 0.603], ["Al", 0.9107, 0.9225, 0.8401], ["N", 0.923, 0.7394, 0.7175], ["O", 0.7457, 0.5295, 0.7013], ["N", 0.6537, 0.1202, 0.4668], ["O", 0.6129, 0.7815, 0.6126], ["N", 0.4465, 0.3738, 0.7091], ["O", 0.2088, 0.5052, 0.8399], ["O", 0.9124, 0.3049, 0.7298], ["O", 0.0128, 0.3773, 0.8542], ["O", 0.4603, 0.1459, 0.5252], ["O", 0.4986, 0.2263, 0.7828], ["La", 0.0521, 0.6468, 0.5184], ["N", 0.8323, 0.9485, 0.928], ["Al", 0.9404, 0.22, 0.4945], ["O", 0.4305, 0.9205, 0.7148], ["O", 0.5063, 0.7257, 0.7702], ["O", 0.497, 0.5383, 0.6534], ["Al", 0.3431, 0.0448, 0.7099], ["La", 0.084, 0.3969, 0.7838], ["O", 0.9866, 0.5378, 0.575], ["Al", 0.6038, 0.18, 0.5164], ["N", 0.2774, 0.1675, 0.5842], ["O", 0.5745, 0.9645, 0.7856], ["O", 0.9256, 0.8499, 0.7952], ["N", 0.3083, 0.3666, 0.6425], ["Al", 0.7166, 0.1443, 0.8458], ["La", 0.0752, 0.4385, 0.663], ["O", 0.2466, 0.7165, 0.9167], ["N", 0.341, 0.0978, 0.6585], ["La", 0.7693, 0.3265, 0.6886], ["La", 0.5559, 0.1213, 0.638], ["Al", 0.6522, 0.5122, 0.8743], ["O", 0.0066, 0.6137, 0.803], ["N", 0.1763, 0.128, 0.9713], ["O", 0.3358, 0.9817, 0.9547], ["O", 0.1218, 0.7788, 0.8515], ["N", 0.4403, 0.2234, 0.9469], ["O", 0.1628, 0.3621, 0.7131], ["Al", 0.0053, 0.6861, 0.8491], ["O", 0.8631, 0.3237, 0.4663], ["N", 0.4453, 0.969, 0.5902]]}, "definitions": "The barrier for holes is the channel's valence edge less the insulator's, and that for electrons is the insulator's conduction edge less the channel's. By our own rule, the glass's valence edge passes over one filled level for every 20 anions, which in oxides usually puts it 0.2 to 0.7 eV under the highest, and with nitrogen can put it further. Its conduction edge passes over up to as many empty levels that are spread over fewer than ten atoms.", "run_times": ["r²SCAN and HSE06 on the channel's crystal in our DFT code (8 atoms): 28 s on 16 vCPUs (AMD EPYC).", "melt, quench and vibrations of the glass with PET-MAD, 6 runs (115 atoms): 1,833 to 2,928 s each on 4 vCPUs (AMD EPYC, Intel Xeon).", "r²SCAN relaxation of the glass in our DFT code, 6 runs (115 atoms): 141 to 360 s each on 16 vCPUs (AMD EPYC).", "levels of the glass in our DFT code, once with HSE06 and twice with dielectric-dependent PBE0, 6 runs (115 atoms): 188 to 336 s each on 16 vCPUs (AMD EPYC, Intel Xeon).", "melt and quench of the insulator on the channel with PET-MAD, 10 runs (269 atoms): 971 to 1,706 s each on 16 vCPUs (AMD EPYC).", "r²SCAN relaxation of the stack in our DFT code, 10 runs (269 atoms): 377 to 1,032 s each on 16 vCPUs (AMD EPYC, Intel Xeon)."]}